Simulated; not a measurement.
{"material": "amorphous Si₆₀Na₃₃B₇ oxide", "nominal_atomic_percent": {"B": 2.83, "Na": 13.36, "O": 59.51, "Si": 24.29}, "how_its_cells_were_made": "The learned potential PET-MAD-S 1.6 cooled 6 melts of about 99 atoms (starting temperature 3900 to 4300 K) at 110 to 120 K/ps, with its pressure corrected to DFT's, to 45% of their starting temperature, and then to 300 K in a few ps. VASP, in r²SCAN+rVV10 without spin, then relaxed each glass's atoms and volume at 0 K. Springs kept the hot anions from pairing. So fast a quench leaves more disorder than a real glass has, and the composition may really crystallise or unmix.", "cell": "Number 5 of 6. One cell's values scatter about the glass's.", "atoms_in_the_cell": {"B": 3, "Na": 13, "O": 59, "Si": 24}, "structure": {"method": "A learned potential's quench, last relaxed in r²SCAN+rVV10 by our DFT code.", "cubic_cell_side_angstrom": 11.214, "positions_angstrom": {"B": [[2.21, 10.18, 10.92], [0.28, 10.42, 0.99], [9.79, 5.56, 7.77]], "Na": [[7.47, 5.0, 10.48], [1.19, 2.67, 1.42], [5.37, 2.77, 9.06], [9.99, 3.74, 9.7], [4.59, 9.45, 2.25], [8.3, 7.79, 9.16], [4.47, 6.05, 2.81], [0.66, 0.72, 8.94], [4.21, 8.33, 8.56], [1.54, 8.18, 3.14], [5.41, 3.25, 5.15], [3.19, 7.16, 5.9], [6.59, 5.34, 7.4]], "O": [[7.69, 0.66, 7.99], [3.02, 9.26, 6.93], [0.88, 3.95, 3.6], [3.34, 7.78, 1.59], [11.16, 6.35, 2.89], [6.48, 0.92, 10.27], [3.56, 2.33, 1.25], [2.38, 6.19, 3.84], [9.29, 7.72, 1.65], [8.43, 9.51, 11.19], [10.33, 5.52, 0.58], [0.89, 4.92, 9.93], [10.29, 11.0, 1.16], [7.81, 0.55, 1.26], [9.12, 0.6, 10.15], [8.6, 5.36, 2.66], [2.23, 0.67, 6.96], [6.56, 8.03, 4.52], [9.58, 4.34, 4.8], [1.57, 5.0, 1.39], [5.38, 7.27, 6.86], [6.05, 10.43, 3.82], [8.6, 9.72, 3.84], [6.14, 2.64, 1.09], [0.81, 10.18, 10.94], [7.95, 2.93, 9.47], [7.98, 7.94, 6.79], [10.28, 6.66, 7.03], [8.93, 5.68, 8.75], [10.26, 8.91, 5.69], [2.9, 9.07, 10.52], [2.83, 0.13, 0.02], [4.68, 4.77, 0.72], [5.53, 5.01, 9.38], [4.74, 3.81, 3.15], [4.34, 2.49, 7.21], [2.45, 2.84, 5.45], [10.98, 10.85, 4.02], [8.63, 2.55, 6.46], [0.9, 2.41, 10.42], [3.59, 6.58, 10.34], [1.19, 7.2, 0.06], [11.12, 2.45, 5.61], [9.02, 6.83, 4.67], [6.9, 8.75, 2.02], [6.69, 1.05, 5.58], [1.05, 10.11, 2.07], [7.31, 7.15, 11.09], [2.02, 10.23, 4.72], [10.33, 4.31, 7.37], [3.26, 3.89, 10.01], [1.79, 3.0, 8.04], [4.22, 0.07, 5.5], [1.23, 1.5, 3.46], [7.02, 5.02, 5.03], [9.15, 0.03, 5.91], [3.03, 0.06, 2.68], [6.23, 9.79, 6.38], [5.15, 0.21, 1.21]], "Si": [[9.8, 10.22, 4.84], [9.92, 3.43, 6.06], [2.81, 2.26, 6.96], [9.8, 6.22, 1.99], [7.93, 8.19, 0.85], [5.75, 10.95, 5.35], [6.4, 1.1, 0.68], [2.85, 10.59, 6.11], [1.3, 5.4, 3.02], [6.46, 8.17, 6.17], [8.92, 11.01, 0.33], [9.41, 7.58, 6.03], [8.38, 5.34, 4.33], [2.8, 7.61, 0.13], [4.78, 3.42, 1.65], [1.38, 11.07, 3.45], [7.12, 9.21, 3.56], [7.85, 1.38, 9.43], [4.32, 5.1, 10.37], [3.6, 0.72, 1.35], [0.7, 5.66, 0.15], [8.05, 1.06, 6.47], [1.74, 3.49, 9.61], [1.13, 2.68, 4.57]]}}, "density": {"method": "The volume that VASP's r²SCAN+rVV10 gave after the learned potential's quench.", "known_error": "It was 4% from the measured density (root mean square) in 45 oxide glasses and dense films.", "g_per_cm3": 2.3}, "thermal_conductivity": {"method": "Calculated by the harmonic theory of Allen and Feldman, in r²SCAN+rVV10 without spin, by our plane-wave PAW DFT code. That relaxed the cell's atoms again at its volume, to 0.003 eV/Å, and found its force constants by perturbation theory, at 500 eV and Γ. They were interpolated to 4×4×4 wavevectors, with the long-ranged forces of the Born charges. A mode's diffusivity sums its couplings to the others by the heat flux, and we gave that sum's delta function a Gaussian's standard deviation of 1.4 meV, which is four spacings of the lower half of the modes. The modes have Bose–Einstein statistics, and the structure is frozen at every temperature. Anharmonicity, the long free paths of sound waves, any electrons' heat and a film's interfaces are left out.", "known_error": "It usually reads low, and it failed its check on films. For about 55 bulk oxide glasses at room temperature, it gave a median 0.8 of the measured value, and 0.65 to 1.1 for eight in ten. About a quarter of those were measured as diffusivities, which we multiplied by our own heat capacities. For 19 oxide and nitride films the median was 0.8 too, but that range was 0.5 to 1.6, and it predicted the changes between one laboratory's films no better than assuming none. In–Zn and In–Ga–Zn oxides read 0.45 to 0.75, and no oxide of Hf or Zr could be checked. Other temperatures are nearly unchecked, and the cold values can be much lower still, as Si₃N₄'s was at 100 K.", "at_300_k_w_per_m_k": 0.712, "along_x_y_and_z_at_300_k_w_per_m_k": [0.677, 0.821, 0.639], "by_temperature_w_per_m_k": {"100 K": 0.382, "150 K": 0.509, "200 K": 0.598, "250 K": 0.663, "300 K": 0.712, "400 K": 0.78, "500 K": 0.824, "600 K": 0.852}}, "dielectric_response": {"method": "Perturbation theory in r²SCAN+rVV10 by our DFT code, on a shifted 2×2×2 mesh, with the ions' part from the harmonic modes at Γ. One soft mode can dominate that part in a cell.", "known_error": "These weren't themselves checked against measurements. In 356 oxide cells both constants were a median 2% above those of a method in VASP, whose static constant erred by about 25% against measured oxides. That one was 1.6 to 1.8 times too high for five of nine films with much La or Zr, and only 0.4 to 0.6 of the four highest measured constants, those of Nb₂O₅, SrTa₂O₆, LaLuO₃ and a bismuth borate.", "electronic_dielectric_constant": 2.18, "static_dielectric_constant": 5.11, "mean_born_charges_e": {"B": 2.06, "Na": 1.07, "O": -1.57, "Si": 3.03}}, "run_times": ["r²SCAN+rVV10 relaxation, perturbation theory with a field and Allen–Feldman sums in our DFT code (99 atoms): 420 s on 16 vCPUs (AMD EPYC)."]}